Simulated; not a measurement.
{"material": "amorphous Mg₀.₇In₀.₃O₁.₁₅ on Ge", "family": "amorphous insulators on silicon, germanium and other cubic channels", "design": {"channel": "Ge", "host": "Mg", "guest": "In", "share": 0.3, "nitrogen": 0}, "what": "one cell of amorphous Mg₀.₇In₀.₃O₁.₁₅", "formula": "In18Mg42O69", "method": "Quenched from the melt with the learned potential PET-MAD, which also gave the vibrations, and relaxed with its cell in r²SCAN (our DFT code). The gap with vibrations is from one snapshot, so its difference from the gap at rest is noisy. A gap is at Γ. It passes over one filled level for every 20 anions, and up to as many empty ones that are spread over fewer than ten atoms. The optical permittivity is from r²SCAN in VASP.", "check_against_measurements": {"summary": "This method failed its check, against internal photoemission from one group on 12 channels and photoemission from seven groups on silicon. Between channels, a change in the insulator's conduction edge over the channel's valence edge was 0.68 eV off (root mean square), where 0.5 was allowed and predicting no change gives 0.70. A change of insulator was 0.69 eV off for electrons, against 0.64, and 0.87 for holes, against 0.92. Without silica, both were about twice as far off as predicting no change. Against internal photoemission, the conduction edges of insulators other than silica lay 0.5 eV too low on silicon, on average, and 0.5 eV too high on germanium. Barriers for holes were 0.7 eV too high on average, and Al₂O₃'s and HfO₂'s on silicon 0.9 to 2.3 eV too high. Nine of the alloy channels weren't compared, SiGe among them. The channel's gap, which the barrier for electrons subtracts, is unchecked, as are the density, the permittivity and the bonds.", "properties": {}}, "caveats": ["By our own rule, a cell is partly crystallised if its cations' strongest Bragg peak is over half a perfect crystal's. Glassy ones have 0.15 to 0.4 of it, and some lie between.", "The hybrid's gaps of these glasses can miss those of real films by about 2 eV either way. Silica's is 9.9 eV against a measured 8.9 (Afanas'ev and Stesmans, 2000)."], "quench_ps": 13.8, "partly_crystallised": false, "density_g_cm3": 4.356, "optical_permittivity_zz": 3.43, "gap_ev": {"r2scan": 2.286, "hse06": 3.256, "dielectric_dependent_pbe0": 4.365, "dielectric_dependent_pbe0_with_vibrations": 4.132}, "cations": {"In": {"anions_around": 4.889, "median_bond_angstrom": 2.122}, "Mg": {"anions_around": 4.69, "median_bond_angstrom": 2.025}}, "largest_force_left_ev_angstrom": 0.032, "structure_from_learned_potential": {"lattice_angstrom": [[11.695, 0.0, 0.0], [0.0, 11.695, 0.0], [0.0, 0.0, 11.695]], "sites_fractional": [["Mg", 0.1176, 0.9244, 0.8701], ["Mg", 0.8868, 0.6344, 0.5361], ["Mg", 0.2248, 0.9988, 0.3604], ["O", 0.0107, 0.7342, 0.4751], ["O", 0.2502, 0.7563, 0.5903], ["Mg", 0.1234, 0.8235, 0.1355], ["In", 0.6874, 0.2826, 0.8823], ["O", 0.5176, 0.8062, 0.0865], ["Mg", 0.2051, 0.3421, 0.0867], ["Mg", 0.7532, 0.0414, 0.8309], ["O", 0.5888, 0.3271, 0.5611], ["Mg", 0.2116, 0.6534, 0.0042], ["O", 0.6074, 0.0531, 0.2043], ["O", 0.6283, 0.6948, 0.2676], ["Mg", 0.6122, 0.7473, 0.4355], ["O", 0.5934, 0.195, 0.0076], ["In", 0.0421, 0.4691, 0.914], ["O", 0.7445, 0.9881, 0.9928], ["O", 0.83, 0.4801, 0.5735], ["O", 0.8732, 0.6611, 0.7032], ["O", 0.3884, 0.4076, 0.4521], ["O", 0.1275, 0.0817, 0.927], ["Mg", 0.938, 0.3932, 0.4791], ["In", 0.6996, 0.1918, 0.5957], ["Mg", 0.9337, 0.6801, 0.0989], ["O", 0.7791, 0.7091, 0.4343], ["O", 0.8238, 0.5508, 0.152], ["Mg", 0.3211, 0.7427, 0.4346], ["O", 0.7319, 0.4478, 0.852], ["Mg", 0.4917, 0.5282, 0.39], ["O", 0.1139, 0.3766, 0.4989], ["O", 0.9293, 0.5224, 0.3535], ["Mg", 0.0499, 0.0933, 0.2211], ["O", 0.3344, 0.1256, 0.4103], ["O", 0.2565, 0.8479, 0.8179], ["O", 0.7494, 0.1621, 0.4079], ["Mg", 0.4787, 0.6804, 0.6388], ["O", 0.0333, 0.8702, 0.7275], ["O", 0.4355, 0.9527, 0.6221], ["O", 0.4051, 0.6621, 0.8048], ["O", 0.9457, 0.2921, 0.3368], ["O", 0.5092, 0.2652, 0.3078], ["In", 0.886, 0.8402, 0.3752], ["Mg", 0.2921, 0.4863, 0.8528], ["O", 0.1957, 0.9783, 0.5434], ["O", 0.5589, 0.5349, 0.6639], ["Mg", 0.7241, 0.7288, 0.7337], ["Mg", 0.4399, 0.413, 0.0156], ["Mg", 0.679, 0.0236, 0.3476], ["Mg", 0.2438, 0.6828, 0.7386], ["In", 0.6778, 0.3082, 0.3282], ["In", 0.9064, 0.3972, 0.195], ["Mg", 0.8772, 0.9172, 0.083], ["O", 0.0963, 0.1304, 0.3846], ["O", 0.465, 0.6679, 0.4713], ["Mg", 0.5481, 0.5515, 0.8375], ["O", 0.9347, 0.961, 0.4998], ["Mg", 0.2259, 0.0704, 0.0727], ["O", 0.1117, 0.6354, 0.1405], ["O", 0.445, 0.4111, 0.8429], ["In", 0.4796, 0.1653, 0.1586], ["O", 0.3894, 0.0331, 0.076], ["O", 0.4209, 0.526, 0.2395], ["Mg", 0.4408, 0.9881, 0.4487], ["In", 0.2121, 0.1564, 0.5432], ["O", 0.6554, 0.6798, 0.8727], ["O", 0.6216, 0.7658, 0.6168], ["O", 0.2976, 0.5128, 0.0322], ["In", 0.4352, 0.401, 0.6555], ["In", 0.5147, 0.6379, 0.1446], ["O", 0.5448, 0.9174, 0.8674], ["In", 0.0577, 0.642, 0.3252], ["Mg", 0.3723, 0.3636, 0.2745], ["O", 0.8541, 0.1885, 0.8665], ["O", 0.1917, 0.3504, 0.8959], ["O", 0.1159, 0.2099, 0.6887], ["O", 0.7819, 0.7676, 0.0639], ["Mg", 0.245, 0.4882, 0.4842], ["Mg", 0.1159, 0.2994, 0.3408], ["O", 0.3728, 0.2969, 0.1122], ["Mg", 0.462, 0.1161, 0.6889], ["O", 0.9203, 0.6027, 0.9397], ["Mg", 0.8513, 0.4969, 0.738], ["In", 0.9467, 0.7532, 0.8411], ["O", 0.3554, 0.2372, 0.6296], ["Mg", 0.2912, 0.9042, 0.6642], ["Mg", 0.8884, 0.9269, 0.6614], ["Mg", 0.0966, 0.843, 0.567], ["O", 0.7585, 0.0278, 0.6545], ["Mg", 0.2554, 0.5517, 0.2067], ["O", 0.0029, 0.362, 0.0489], ["In", 0.7434, 0.1241, 0.107], ["In", 0.6107, 0.939, 0.6063], ["O", 0.2673, 0.4891, 0.6678], ["In", 0.2327, 0.1926, 0.827], ["O", 0.3738, 0.0995, 0.829], ["In", 0.4076, 0.8146, 0.9131], ["O", 0.8026, 0.8651, 0.8022], ["O", 0.2078, 0.399, 0.2514], ["O", 0.9812, 0.7844, 0.2323], ["O", 0.658, 0.4767, 0.3818], ["Mg", 0.497, 0.0645, 0.9327], ["Mg", 0.6685, 0.4713, 0.5536], ["O", 0.2265, 0.6164, 0.3693], ["Mg", 0.7623, 0.5927, 0.3088], ["O", 0.2834, 0.7924, 0.0606], ["O", 0.9215, 0.0841, 0.1165], ["O", 0.3494, 0.883, 0.3402], ["O", 0.5938, 0.9107, 0.4259], ["O", 0.136, 0.1973, 0.1303], ["Mg", 0.6788, 0.8377, 0.9391], ["O", 0.5507, 0.1078, 0.5332], ["O", 0.7561, 0.2957, 0.169], ["O", 0.5689, 0.5218, 0.0228], ["In", 0.9245, 0.1351, 0.4483], ["O", 0.1536, 0.6025, 0.8571], ["O", 0.6193, 0.1617, 0.7698], ["In", 0.742, 0.5773, 0.9924], ["Mg", 0.4545, 0.2401, 0.4706], ["Mg", 0.1329, 0.3832, 0.668], ["O", 0.1644, 0.971, 0.2008], ["O", 0.79, 0.9311, 0.257], ["Mg", 0.0054, 0.1859, 0.0077], ["Mg", 0.6682, 0.8365, 0.1806], ["O", 0.9891, 0.4059, 0.7564], ["Mg", 0.9511, 0.2417, 0.7372], ["Mg", 0.3803, 0.887, 0.1681], ["O", 0.0195, 0.8383, 0.9911], ["O", 0.8815, 0.2419, 0.5852]]}, "structure_after_r2scan": {"lattice_angstrom": [[11.796, -0.131, 0.18], [-0.131, 11.915, -0.087], [0.18, -0.087, 11.374]], "sites_fractional": [["Mg", 0.1122, 0.9329, 0.8709], ["Mg", 0.8875, 0.6289, 0.5282], ["Mg", 0.2283, 0.9959, 0.3588], ["O", 0.0054, 0.7406, 0.4737], ["O", 0.2362, 0.7627, 0.5873], ["Mg", 0.1269, 0.8262, 0.1298], ["In", 0.6905, 0.2815, 0.8847], ["O", 0.5285, 0.8068, 0.086], ["Mg", 0.2068, 0.3441, 0.0856], ["Mg", 0.7476, 0.0387, 0.8366], ["O", 0.5928, 0.3213, 0.5543], ["Mg", 0.2229, 0.6533, 0.0027], ["O", 0.6065, 0.0644, 0.2179], ["O", 0.6249, 0.6853, 0.2694], ["Mg", 0.6103, 0.7465, 0.4415], ["O", 0.5999, 0.1893, 0.0109], ["In", 0.0461, 0.4729, 0.9177], ["O", 0.7419, 0.9825, 0.9995], ["O", 0.8341, 0.4764, 0.5757], ["O", 0.8739, 0.6618, 0.7], ["O", 0.3926, 0.4081, 0.4526], ["O", 0.1299, 0.0881, 0.9334], ["Mg", 0.9452, 0.391, 0.4824], ["In", 0.6952, 0.1857, 0.5963], ["Mg", 0.9377, 0.6833, 0.095], ["O", 0.7761, 0.7065, 0.4363], ["O", 0.8304, 0.5511, 0.1518], ["Mg", 0.3208, 0.7404, 0.4356], ["O", 0.7294, 0.4459, 0.8501], ["Mg", 0.4989, 0.5302, 0.3882], ["O", 0.1176, 0.3653, 0.4984], ["O", 0.9349, 0.5257, 0.3588], ["Mg", 0.051, 0.081, 0.2222], ["O", 0.3353, 0.124, 0.4027], ["O", 0.2485, 0.8522, 0.8188], ["O", 0.751, 0.1601, 0.4067], ["Mg", 0.4809, 0.6702, 0.6437], ["O", 0.0257, 0.8821, 0.7278], ["O", 0.4264, 0.9586, 0.6262], ["O", 0.3965, 0.6664, 0.8018], ["O", 0.9476, 0.294, 0.3376], ["O", 0.5096, 0.2749, 0.3025], ["In", 0.8821, 0.8392, 0.3763], ["Mg", 0.2965, 0.4913, 0.8475], ["O", 0.1919, 0.9829, 0.5411], ["O", 0.562, 0.5314, 0.6588], ["Mg", 0.7253, 0.7262, 0.7289], ["Mg", 0.4383, 0.4143, 0.0136], ["Mg", 0.678, 0.0199, 0.356], ["Mg", 0.2391, 0.6833, 0.7332], ["In", 0.6776, 0.3042, 0.3335], ["In", 0.9063, 0.401, 0.2005], ["Mg", 0.8741, 0.916, 0.0858], ["O", 0.0927, 0.1284, 0.3849], ["O", 0.4604, 0.6663, 0.474], ["Mg", 0.5642, 0.5366, 0.8358], ["O", 0.9293, 0.9658, 0.4959], ["Mg", 0.235, 0.0807, 0.075], ["O", 0.1154, 0.6387, 0.1377], ["O", 0.4445, 0.4134, 0.8376], ["In", 0.4813, 0.1667, 0.1605], ["O", 0.3945, 0.0333, 0.0774], ["O", 0.421, 0.5279, 0.2393], ["Mg", 0.4426, 0.9876, 0.4477], ["In", 0.2055, 0.1597, 0.5374], ["O", 0.6558, 0.6751, 0.8726], ["O", 0.615, 0.7653, 0.6238], ["O", 0.3022, 0.5149, 0.0325], ["In", 0.4328, 0.4021, 0.6459], ["In", 0.5116, 0.6399, 0.1386], ["O", 0.5463, 0.9204, 0.8579], ["In", 0.0598, 0.6483, 0.3236], ["Mg", 0.376, 0.3667, 0.2713], ["O", 0.8472, 0.1867, 0.8713], ["O", 0.1951, 0.3543, 0.8936], ["O", 0.1126, 0.2096, 0.6926], ["O", 0.7842, 0.7628, 0.0618], ["Mg", 0.2432, 0.4798, 0.4715], ["Mg", 0.1158, 0.2882, 0.3228], ["O", 0.3719, 0.2927, 0.1063], ["Mg", 0.4556, 0.1214, 0.6861], ["O", 0.9216, 0.6026, 0.9325], ["Mg", 0.8587, 0.5004, 0.7427], ["In", 0.9396, 0.7598, 0.8393], ["O", 0.35, 0.2378, 0.6298], ["Mg", 0.281, 0.9071, 0.6604], ["Mg", 0.8817, 0.9323, 0.66], ["Mg", 0.0908, 0.8488, 0.5649], ["O", 0.7482, 0.0244, 0.6568], ["Mg", 0.2577, 0.5515, 0.2077], ["O", 0.0131, 0.364, 0.0549], ["In", 0.7455, 0.122, 0.1122], ["In", 0.5974, 0.9343, 0.6244], ["O", 0.2687, 0.4896, 0.6633], ["In", 0.2343, 0.1971, 0.8243], ["O", 0.3713, 0.1045, 0.8348], ["In", 0.4024, 0.8224, 0.9008], ["O", 0.7971, 0.8636, 0.8011], ["O", 0.2138, 0.4014, 0.2563], ["O", 0.9831, 0.7874, 0.2301], ["O", 0.6614, 0.4739, 0.3809], ["Mg", 0.4993, 0.0693, 0.9268], ["Mg", 0.6753, 0.463, 0.5545], ["O", 0.2241, 0.6167, 0.3698], ["Mg", 0.7592, 0.5916, 0.308], ["O", 0.2926, 0.7921, 0.0587], ["O", 0.9227, 0.0809, 0.1203], ["O", 0.3499, 0.8809, 0.3397], ["O", 0.5911, 0.9058, 0.4334], ["O", 0.1368, 0.2012, 0.1456], ["Mg", 0.6706, 0.8346, 0.9423], ["O", 0.5459, 0.1079, 0.5273], ["O", 0.7624, 0.2944, 0.1694], ["O", 0.5718, 0.5174, 0.0235], ["In", 0.9218, 0.1382, 0.4477], ["O", 0.1588, 0.5999, 0.8584], ["O", 0.612, 0.1627, 0.7726], ["In", 0.744, 0.5802, 0.9948], ["Mg", 0.4542, 0.2358, 0.4651], ["Mg", 0.1372, 0.3801, 0.6711], ["O", 0.1689, 0.9717, 0.1963], ["O", 0.7856, 0.9254, 0.2584], ["Mg", 0.0109, 0.1891, 0.0189], ["Mg", 0.6717, 0.8244, 0.1861], ["O", 0.9907, 0.4058, 0.7588], ["Mg", 0.949, 0.2435, 0.7415], ["Mg", 0.3896, 0.8882, 0.1653], ["O", 0.017, 0.8403, 0.9908], ["O", 0.8764, 0.2392, 0.5913]]}, "run_times": ["r²SCAN and HSE06 on the channel's crystal in our DFT code (8 atoms): 44 s on 16 vCPUs (Intel Xeon).", "melt, quench and vibrations of the glass with PET-MAD, 6 runs (129 atoms): 2,327 to 3,607 s each on 4 vCPUs (AMD EPYC).", "r²SCAN relaxation of the glass in our DFT code, 6 runs (129 atoms): 152 to 751 s each on 16 vCPUs (Intel Xeon).", "levels of the glass in our DFT code, once with HSE06 and twice with dielectric-dependent PBE0, 6 runs (129 atoms): 602 to 876 s each on 16 vCPUs (Intel Xeon).", "melt and quench of the insulator on the channel with PET-MAD, 10 runs (261 atoms): 727 to 1,383 s each on 16 vCPUs (AMD EPYC, Intel Xeon).", "r²SCAN relaxation of the stack in our DFT code, 10 runs (261 atoms): 333 to 827 s each on 16 vCPUs (Intel Xeon)."]}